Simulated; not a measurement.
{"formula": "B13C2", "space_group": "R-3m", "property": "surface energy and work function", "of": {"face": "(1 0 -1 4)", "terminations": ["3 B, with 3 B at 0.21 Å and C at 0.55 Å beneath it as cut", "B, with 3 B at 0.67 Å beneath it as cut"]}, "method": {"name": "r²SCAN on a slab", "program": "dft", "known_error": "In our r²SCAN tests, work functions were 0.2 eV too low on average and up to 0.7 (37 faces of 16 crystals), and five elements' mean surface energies within 21% of measurement; compounds' are untested."}, "notes": ["The surface stress is rough: in our test on one face of a metal, it went from 0.8 to 1.9 N/m with the mesh and the thickness.", "The cut breaks 25.4 B–B (1.76 to 1.81 Å) and 2.3 B–C (1.44 Å) bonds per nm², for the two new faces together.", "The slab's two sides differ, so its energy and stress are their means, and any pair of numbers is in the order of the terminations.", "The slab is bare and stoichiometric. A learned potential (PET-OMat) chose its cut and starting positions, from which r²SCAN relaxed it, with its middle held. A reconstruction may have been missed, and no other thickness was tried."], "caution": "Some of these results are doubtful; see the notes after them.", "structure": {"cell": {"a": 5.646, "c": 12.092}, "sites": [["B", "3a", 0, 0, 0], ["B", "18h", 0.1054, 0.8946, 0.3869], ["B", "18h", 0.1616, 0.8384, 0.1418], ["C", "6c", 0, 0, 0.1189]], "relaxed_in": "r²SCAN", "starting_structure": "a calculated one from the Materials Project", "slab": {"atoms": 60, "thickness_A": 10.3, "surface_cell": {"a": 5.65, "b": 7.66, "gamma": 90.0}}}, "values": {"mean_surface_energy_J_per_m2": 2.75, "work_function_eV": [4.73, 4.82], "mean_tensile_surface_stress_averaged_over_directions_N_per_m": 0.3, "outer_atoms_move_out_from_slab_middle_A": [{"B": -0.3}, {"B": -0.78}]}, "ground_state": {"method": "r²SCAN", "program": "dft", "energy_above_hull_meV_per_atom": 0, "magnetic_order": "none"}, "notes_on_the_results": {"notes": ["Relaxing moves B atoms by up to 1.4 Å, so the values are of a face that has rearranged, and may no longer end as it was cut."]}, "run_times": {"this_property": ["The learned potential PET-OMat, screening and relaxations of candidate slabs, 3 runs (at most 112 atoms): from 1.9 min (1 face) to 6.1 min (12 faces) on 16 vCPUs (AMD EPYC), summing to 11 min.", "r²SCAN relaxation in a fixed cell, 5 runs (cell with vacuum): from 19 s (45 atoms, 49 k-points, 5 steps) to 6.6 min (90 atoms, 35 k-points, 16 steps) on 16 vCPUs (AMD EPYC), summing to 17 min.", "r²SCAN single point, 10 runs: from 5 s (45 atoms, 100 k-points, cell with vacuum) to 89 s (90 atoms, 70 k-points, cell with vacuum) on 16 vCPUs, summing to 6.2 min.", "Together these used 9.2 vCPU-hours.", "These runs were for 5 cuts of its faces together."]}}